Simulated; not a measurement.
{"formula": "Sr4GaRuO8", "space_group": "Cmmm", "property": "band gap and magnetic moments under pressure", "method": {"name": "r²SCAN, from cells of slightly less and more volume with the shape and atoms relaxed, at 0 K", "program": "dft", "known_error": "In our tests of r²SCAN on nine mostly stiff crystals without moments, the gap's dE/d ln V was on average 1.0 eV from the measured one and its dE/dP 7 meV per GPa, though a soft crystal's error per GPa can be many times that, and those tests say nothing of a magnet's slopes."}, "notes": ["The remaining notes are on the crystal's structure and ground state.", "r²SCAN can choose the wrong magnetic order, or give one to a crystal that really has none."], "caution": "Some of these results are doubtful; see the notes after them.", "structure": {"cell": {"a": 5.528, "b": 12.47, "c": 5.527}, "sites": [["Sr", "4i", 0, 0.3541, 0], ["Sr", "4j", 0, 0.1432, 0.5], ["Ga", "2a", 0, 0, 0], ["Ru", "2c", 0.5, 0, 0.5], ["O", "4i", 0, 0.1575, 0], ["O", "4j", 0, 0.3404, 0.5], ["O", "8o", 0.2532, 0, 0.254]], "relaxed_in": "r²SCAN", "starting_structure": "a guess, made by putting other elements into another crystal's structure, and relaxing or resizing it with learned potentials"}, "values": {"gap_slope_with_pressure_meV_per_GPa": -2.1, "gap_slope_with_log_volume_eV": 0.27, "least_direct_gap_slope_with_log_volume_eV": 0.16, "log_moment_slope_with_log_volume": 0.12, "hydrostatic_bulk_modulus_GPa": 129}, "ground_state": {"method": "r²SCAN", "program": "dft", "energy_above_hull_meV_per_atom": 0, "band_gap_eV": 1.47, "magnetic_order": "antiferromagnetic"}, "notes_on_the_results": {"notes": ["With 2% less and more volume (steps of 0.02 in ln V), and the shape and atoms relaxed, in the same magnetic order, the pressure changes by +2.71 and −2.44 GPa, which is a bulk modulus of 129 GPa. Each 1% of volume changes a by 0.37%, b by 0.26% and c by 0.37%.", "The r²SCAN gap changes by −5 meV when squeezed and by +6 meV when stretched, so dE/d ln V is 0.27 eV and dE/dP is −2.1 meV per GPa.", "The least direct gap changes by −3 meV when squeezed and by +3 meV when stretched, so its dE/d ln V is 0.16 eV and its dE/dP is −1.2 meV per GPa.", "The integral of the spin density's size, which is 0.22 μB per atom, changes by −0.24% when squeezed and by +0.24% when stretched, so d ln m/d ln V is 0.12.", "A slope of under 1 eV in the volume is within the method's error, so even its sign is unsure.", "The remaining notes are on the crystal's structure and ground state.", "Without a U, the gap in r²SCAN of a compound with moments on an open d shell can be several times too narrow.", "The ground state leaves out spin–orbit coupling, which is strong on Ru, and can change or remove the moments, and with them the order and any gap."]}, "run_times": {"this_property": ["r²SCAN relaxation in a fixed cell, 7 runs (28 atoms, 120 k-points, spin-polarised): from 39 s (3 steps) to 58 s (4 steps) on 16 vCPUs (AMD EPYC), summing to 5.4 min.", "r²SCAN single point with band energies, 3 runs (28 atoms, 120 k-points, bands at 49 k-points, spin-polarised): 31 to 39 s each on 16 vCPUs (AMD EPYC), summing to 1.7 min.", "Together these used 1.9 vCPU-hours."]}}